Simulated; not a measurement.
{"formula": "NaTlCdTe2", "space_group": "C2/m", "property": "Bader charges", "method": {"name": "r²SCAN+rVV10, with Bader's analysis of the density", "program": "our DFT code", "known_error": "In our tests on over 100 crystals, our DFT code's and VASP's mean charges of an element differed by 0.01 e in the median, and by about 0.3 e at most, in perchlorates, where our DFT code's match a calculation with all the electrons."}, "notes": ["A Bader charge is not an oxidation state: in a salt it's usually smaller, and in an alloy it also counts how the atoms share the space.", "Our own script averages the atoms' charges, and gives any maximum of the density on a bond between two like atoms of a non-metal or metalloid to those atoms.", "The values leave out spin–orbit coupling.", "The remaining notes are on the crystal's structure and ground state.", "The gap in r²SCAN+rVV10 is typically 20 to 30% too narrow, by our tests.", "With spin–orbit coupling a gap in r²SCAN+rVV10 is usually too narrow, so it needn't be nearer the real one than the gap without."], "caution": "The crystal's structure or ground state is in some doubt; see the notes after the results.", "structure": {"cell": {"a": 17.791, "b": 4.781, "c": 8.831, "beta": 118.79}, "sites": [["Na", "4i", 0.0808, 0, 0.2368], ["Tl", "4i", 0.2488, 0, 0.7566], ["Cd", "4i", 0.4381, 0, 0.2758], ["Te", "4i", 0.1197, 0, 0.9313], ["Te", "4i", 0.3758, 0, 0.5213]], "relaxed_in": "r²SCAN+rVV10", "starting_structure": "a calculated one from the Alexandria database"}, "values": {"mean_charges_e": {"Na": 0.83, "Tl": 0.44, "Cd": 0.57, "Te": -0.92}, "mean_basin_volumes_Å3": {"Na": 10.7, "Tl": 33.1, "Cd": 24.3, "Te": 47.9}}, "ground_state": {"method": "r²SCAN+rVV10", "program": "our DFT code", "energy_above_hull_meV_per_atom": 18, "magnetic_order": "none"}, "notes_on_the_results": {"notes": ["The remaining notes are on the crystal's structure and ground state.", "The crystal's relaxation moved far from the starting structure."]}, "run_times": {"this_property": ["Our DFT code, r²SCAN+rVV10 single point with Bader charges (10 atoms, 135 k-points): 7 s on 16 vCPUs (AMD EPYC)."]}}